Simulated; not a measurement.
{"formula": "NdRh2Ge2", "space_group": "I4/mmm", "property": "optical response and colour of a metal", "method": {"name": "r²SCAN", "program": "our DFT code", "known_error": "In our tests on 21 metals, its reflectance near 633 nm missed the measured one by 4 percentage points in the median, but by 19 to 28 in copper, TiN and AuAl₂, and in an earlier test by 38 in VN."}, "notes": ["The spectrum is that of independent particles, without local fields or spin–orbit coupling. The free electrons' damping isn't calculated, but taken as 0.1 eV. The transitions between bands are smeared by 0.1 eV, and their lifetimes, which would smooth peaks and dips, are left out.", "A reflectance is a flat surface's at normal incidence, and the colour is that of its mirror reflection in daylight. They and ε are means over polarisations. The film is free-standing and has that mean ε, and the sunlight is AM1.5G. The sphere is far smaller than the wavelength, and a value for a range is a mean over photon energy.", "The 4f electrons of Nd are held in the core, so every transition from or to them is missing.", "The lowest plasmon is taken as the first energy at which ε₁ rises through zero with an ε₂ under 2, or under 5 if that zero is sharp. The strongest peak of energy loss can lie far higher. Over 8 eV ε₁ often grazes zero, so the plasmon can be many eV wide, and another zero could have counted. Its energy hasn't been tested against measurement.", "The remaining notes are on the crystal's structure and ground state.", "Nd is calculated as trivalent, with its 4f electrons held in the core, so their moment and levels are left out. Its PAW file is pslibrary's, regenerated with an added f projector that was set by agreement with VASP."], "caution": "The crystal's structure or ground state is in some doubt; see the notes after the results.", "values": {"unscreened_plasma_energy_of_free_electrons_eV": 4.11, "least_unscreened_plasma_energy_over_polarisations_eV": 3.38, "polarisation_of_plasmon_and_onset": "along c", "lowest_plasmon_eV": 14.5, "interband_onset_eV": null, "reflectance_percent": {"450 nm": 42, "550 nm": 44, "633 nm": 51, "650 nm": 52}, "permittivity_at_633_nm": {"ε1": -0.45, "ε2": 16}, "interband_ε2": {"0.5 eV": 49, "0.75 eV": 34, "1 eV": 29, "1.25 eV": 23, "1.5 eV": 18, "2 eV": 15, "3 eV": 11, "5 eV": 9.0}, "plasmonic_quality_−ε1/ε2_at_633_nm": 0.03, "colour_CIELAB": {"L*": 73, "a*": 4, "b*": 4, "C*": 5}, "sunlight_absorbed_by_an_opaque_piece_percent": 45, "daylight_through_a_10_nm_film_percent": 33, "width_of_hyperbolic_range_eV": 0.0, "absorption_of_a_small_sphere_in_water_um2_per_um3": {"400 to 700 nm": 19, "700 to 1350 nm": 6.0}, "mean_interband_ε2_from_800_to_2500_nm": 30}, "structure": {"cell": {"a": 4.153, "c": 10.475}, "sites": [["Nd", "2a", 0, 0, 0], ["Rh", "4d", 0, 0.5, 0.25], ["Ge", "4e", 0, 0, 0.375]], "relaxed_in": "r²SCAN", "starting_structure": "a measured one from the Crystallography Open Database"}, "ground_state": {"method": "r²SCAN", "program": "our DFT code", "energy_above_hull_meV_per_atom": 0, "magnetic_order_without_4f_moments": "none"}, "notes_on_the_results": {"notes": ["The free electrons' plasma energy is 4.11 eV (3.4 across c and 5.3 along c). The plasmon is given for light polarised along c, where the crystal conducts best. That polarisation's ε₁ first rises through zero at 2.41 eV, but with an ε₂ of 7.3 that is too damped to count as a plasmon. The lowest zero that is sharp, or has little loss, is the plasmon at 14.50 eV.", "Up to 8 eV, the mean ε₂ of the transitions between bands has a local peak of 11 at 3.8 eV. For light polarised along c, the ε₂ of the transitions between bands is already over 1 at 0.3 eV, the lowest energy that is looked at, so no onset is given. A clear window, in which it stays under 1 just above the plasmon, is looked for only where the plasmon lies under 5 eV.", "At 633 nm, by axis, ε is 0.93 + 19i across c and −3.2 + 9.2i along c. Depending on the polarisation, it reflects 52% across c and 50% along c, a contrast of 2 points.", "Between 0.5 and 5 eV, a small sphere of it in water absorbs with its most prominent peak at 3.28 eV, where its cross-section for each volume is 29 μm² per μm³ and ε is 0.12 + 9.3i for the polarisation that absorbs most. By 5 eV that cross-section has risen further, to 48. The sphere's plasmon needs ε₁ near −3.5 and a small ε₂.", "From 0.57 eV to 2.40 eV, ε₁ is negative for one polarisation and positive for another, and that is the widest of several such stretches. But to count as hyperbolic it has to be larger in size than ε₂ in both, and no such range is 0.05 eV wide. Within that stretch it comes nearest at 0.84 eV, where ε is 14 + 32i across c and −58 + 38i along c.", "The remaining notes are on the crystal's structure and ground state.", "Learned potentials relaxed some other structures of this formula and put them higher, and DFT didn't calculate them, so one may still be lower."]}, "run_times": {"this_property": ["Our DFT code, r²SCAN single point with independent-particle optics (5 atoms, 864 k-points, 43 empty bands): 5.1 min on 4 vCPUs (AMD EPYC)."]}}